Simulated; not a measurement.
{"material": "amorphous BTbO₃ on GaAs", "family": "amorphous insulators on silicon, germanium and other cubic channels", "design": {"channel": "GaAs", "host": "B", "guest": "Tb", "share": 0.5, "nitrogen": 0}, "what": "one periodic stack of amorphous BTbO₃ and GaAs(001), with two interfaces", "formula": "Ga48Tb28As40B28O96", "method": "A stack is periodic, with two abrupt interfaces on GaAs(001), and has no native oxide, interlayer, hydrogen or fixed charge. Both of the channel's faces end in Ga. The insulator has just enough extra anions to take the electrons of the faces' cut bonds. The insulator was melted and quenched between the faces by the learned potential PET-MAD, with every mass set to 25 u, under restraints that keep the channel whole, its back bonds free of anions, the anions apart and the film unpolarised. Then r²SCAN relaxed it for up to about eight steps at one k-point, with the channel's inner planes held, and lined up the two sides by the potentials at their atoms. The insulator's edges are medians over 6 cells of the glass alone, which PET-MAD quenched and r²SCAN relaxed. They are from PBE0 with 1/ε∞ of exact exchange, in one snapshot of PET-MAD's zero-point and 300 K vibrations. The channel's edges are HSE06's at r²SCAN's lattice, with the valence edge raised as spin–orbit coupling raises r²SCAN's. The code is our DFT code, but for the channel's lattice and spin–orbit shift and the glass's ε∞, which are VASP's.", "check_against_measurements": {"summary": "This method failed its check, against internal photoemission from one group on 12 channels and photoemission from seven groups on silicon. Between channels, a change in the insulator's conduction edge over the channel's valence edge was 0.68 eV off (root mean square), where 0.5 was allowed and predicting no change gives 0.70. A change of insulator was 0.69 eV off for electrons, against 0.64, and 0.87 for holes, against 0.92. Without silica, both were about twice as far off as predicting no change. Against internal photoemission, the conduction edges of insulators other than silica lay 0.5 eV too low on silicon, on average, and 0.5 eV too high on germanium. Barriers for holes were 0.7 eV too high on average, and Al₂O₃'s and HfO₂'s on silicon 0.9 to 2.3 eV too high. Nine of the alloy channels weren't compared, SiGe among them. The channel's gap, which the barrier for electrons subtracts, is unchecked, as are the density, the permittivity and the bonds.", "properties": {}}, "known_limit": "Where our DFT code holds a lanthanide's 4f shell in the core, it uses pslibrary's PAW files with an added f projector. That projector was set by agreement with VASP, so a repeat in VASP isn't wholly independent.", "caveats": ["The potential feels no long-range field, and it sets where the ions near the interface end up, and so the interface's dipole. Melting eight pairs again in r²SCAN moved their mean barriers by up to 0.7 eV, and the standard errors leave that out.", "A stack has a gap if r²SCAN gives it over 0.3 eV at its one k-point. The others are averaged in, and the mean is unsound if they are the majority.", "The learned potential treated Tb as Y. DFT has Tb with its 4f shell in the core, so the edges leave out any 4f levels.", "By our own rule, a cell is partly crystallised if its cations' strongest Bragg peak is over half a perfect crystal's. Glassy ones have 0.15 to 0.4 of it, and some lie between.", "The hybrid's gaps of these glasses can miss those of real films by about 2 eV either way. Silica's is 9.9 eV against a measured 8.9 (Afanas'ev and Stesmans, 2000)."], "this_stack": {"electron_barrier_ev": 2.546, "hole_barrier_ev": 3.381, "r2scan_gap_at_one_k_point_ev": 1.821}, "mean_of_all_stacks": {"electron_barrier_ev": 2.703, "hole_barrier_ev": 3.222, "percent_with_a_gap": 100.0}, "partly_crystallised": false, "strongest_bragg_peak_of_the_cations": 0.124, "mean_atom_of_the_channel_faces": {"bonds_to_insulator_anions": 2.062, "bonds_to_insulator_cations": 0.062, "bonds_along_the_face": 0.0, "share_with_under_four_bonds": 0.0}, "largest_force_left_ev_angstrom": 0.087, "quench_ps": 14.1, "structure_from_learned_potential": {"lattice_angstrom": [[11.336, 0.0, 0.0], [0.0, 11.336, 0.0], [0.0, 0.0, 31.756]], "sites_fractional": [["Ga", 0.0029, 0.0105, 0.4388], ["Ga", 0.2213, 0.2103, 0.4455], ["Ga", 0.039, 0.5193, 0.4494], ["Ga", 0.2473, 0.7563, 0.4451], ["Ga", 0.5326, 0.0216, 0.45], ["Ga", 0.7377, 0.2355, 0.4665], ["Ga", 0.5182, 0.5074, 0.4445], ["Ga", 0.7239, 0.7311, 0.4465], ["As", 0.1317, 0.3729, 0.4026], ["As", 0.3758, 0.114, 0.4042], ["As", 0.123, 0.8744, 0.3986], ["As", 0.3748, 0.6246, 0.403], ["As", 0.6331, 0.3654, 0.4048], ["As", 0.8624, 0.137, 0.4048], ["As", 0.6291, 0.8788, 0.4018], ["As", 0.8794, 0.6206, 0.4066], ["Ga", 0.9951, 0.2515, 0.3582], ["Ga", 0.2518, 0.9983, 0.3564], ["Ga", 0.997, 0.7467, 0.3573], ["Ga", 0.2538, 0.5006, 0.3568], ["Ga", 0.5002, 0.2512, 0.3596], ["Ga", 0.7543, 0.0045, 0.357], ["Ga", 0.4986, 0.7511, 0.3577], ["Ga", 0.7481, 0.4941, 0.3591], ["As", 0.125, 0.125, 0.3124], ["As", 0.375, 0.375, 0.3124], ["As", 0.125, 0.625, 0.3124], ["As", 0.375, 0.875, 0.3124], ["As", 0.625, 0.125, 0.3124], ["As", 0.875, 0.375, 0.3124], ["As", 0.625, 0.625, 0.3124], ["As", 0.875, 0.875, 0.3124], ["Ga", 0.0, 0.0, 0.2677], ["Ga", 0.25, 0.25, 0.2677], ["Ga", 0.0, 0.5, 0.2677], ["Ga", 0.25, 0.75, 0.2677], ["Ga", 0.5, 0.0, 0.2677], ["Ga", 0.75, 0.25, 0.2677], ["Ga", 0.5, 0.5, 0.2677], ["Ga", 0.75, 0.75, 0.2677], ["As", 0.125, 0.375, 0.2231], ["As", 0.375, 0.125, 0.2231], ["As", 0.125, 0.875, 0.2231], ["As", 0.375, 0.625, 0.2231], ["As", 0.625, 0.375, 0.2231], ["As", 0.875, 0.125, 0.2231], ["As", 0.625, 0.875, 0.2231], ["As", 0.875, 0.625, 0.2231], ["Ga", 0.0, 0.25, 0.1785], ["Ga", 0.25, 0.0, 0.1785], ["Ga", 0.0, 0.75, 0.1785], ["Ga", 0.25, 0.5, 0.1785], ["Ga", 0.5, 0.25, 0.1785], ["Ga", 0.75, 0.0, 0.1785], ["Ga", 0.5, 0.75, 0.1785], ["Ga", 0.75, 0.5, 0.1785], ["As", 0.125, 0.125, 0.1339], ["As", 0.375, 0.375, 0.1339], ["As", 0.125, 0.625, 0.1339], ["As", 0.375, 0.875, 0.1339], ["As", 0.625, 0.125, 0.1339], ["As", 0.875, 0.375, 0.1339], ["As", 0.625, 0.625, 0.1339], ["As", 0.875, 0.875, 0.1339], ["Ga", 0.9958, 0.0013, 0.0893], ["Ga", 0.2543, 0.2475, 0.0896], ["Ga", 0.995, 0.5036, 0.0897], ["Ga", 0.2471, 0.756, 0.09], ["Ga", 0.4984, 0.0053, 0.0875], ["Ga", 0.7451, 0.255, 0.0865], ["Ga", 0.5076, 0.4972, 0.089], ["Ga", 0.7517, 0.7496, 0.0888], ["As", 0.1263, 0.3781, 0.0487], ["As", 0.3825, 0.1363, 0.0397], ["As", 0.1286, 0.8862, 0.0448], ["As", 0.3785, 0.6296, 0.0498], ["As", 0.6326, 0.3891, 0.038], ["As", 0.8573, 0.1119, 0.0433], ["As", 0.6272, 0.8786, 0.045], ["As", 0.8751, 0.627, 0.0431], ["Ga", 0.0054, 0.2316, 0.0139], ["Ga", 0.2332, 0.0292, 0.9991], ["Ga", 0.9933, 0.7672, 0.0029], ["Ga", 0.2772, 0.4865, 0.0086], ["Ga", 0.4873, 0.2882, 0.9934], ["Ga", 0.765, 0.9534, 0.992], ["Ga", 0.5106, 0.7408, 0.0048], ["Ga", 0.7312, 0.5509, 0.9903], ["O", 0.1986, 0.8761, 0.6386], ["O", 0.1788, 0.0164, 0.8215], ["B", 0.756, 0.2448, 0.8782], ["O", 0.1253, 0.2669, 0.8043], ["O", 0.9577, 0.628, 0.786], ["O", 0.4408, 0.0991, 0.573], ["O", 0.9215, 0.287, 0.7847], ["O", 0.8577, 0.9475, 0.5794], ["B", 0.8753, 0.3071, 0.7441], ["O", 0.1148, 0.5567, 0.9047], ["O", 0.5041, 0.4298, 0.693], ["O", 0.4616, 0.2792, 0.7797], ["O", 0.0476, 0.5455, 0.7258], ["O", 0.9928, 0.2501, 0.5632], ["O", 0.8121, 0.5239, 0.939], ["Tb", 0.7761, 0.2447, 0.5645], ["O", 0.1291, 0.1504, 0.9765], ["B", 0.1512, 0.533, 0.7013], ["O", 0.0563, 0.309, 0.6329], ["O", 0.4712, 0.0617, 0.7853], ["Tb", 0.5332, 0.8815, 0.7881], ["O", 0.6303, 0.6097, 0.4676], ["O", 0.7335, 0.3619, 0.5056], ["O", 0.7171, 0.5275, 0.6663], ["O", 0.9742, 0.5248, 0.6388], ["O", 0.8158, 0.4086, 0.7375], ["Tb", 0.2224, 0.8288, 0.7078], ["B", 0.3112, 0.4624, 0.5886], ["B", 0.4509, 0.7557, 0.7172], ["B", 0.1334, 0.0418, 0.7849], ["O", 0.6123, 0.6488, 0.9763], ["Tb", 0.2957, 0.4381, 0.9079], ["O", 0.9477, 0.9358, 0.488], ["O", 0.7155, 0.6792, 0.8974], ["O", 0.1523, 0.2926, 0.9159], ["O", 0.8762, 0.946, 0.6729], ["Tb", 0.594, 0.8188, 0.8983], ["O", 0.2623, 0.5546, 0.7233], ["O", 0.8829, 0.1924, 0.6233], ["B", 0.6361, 0.1692, 0.6651], ["O", 0.8949, 0.8735, 0.9813], ["Tb", 0.7551, 0.9614, 0.5206], ["B", 0.1595, 0.3192, 0.6568], ["O", 0.6389, 0.2786, 0.8756], ["O", 0.2742, 0.9456, 0.9509], ["O", 0.5651, 0.2413, 0.9457], ["B", 0.7931, 0.0225, 0.9071], ["O", 0.0539, 0.4523, 0.5026], ["B", 0.024, 0.2203, 0.7903], ["O", 0.5737, 0.2702, 0.5803], ["O", 0.5855, 0.1673, 0.4744], ["B", 0.2805, 0.0675, 0.7254], ["O", 0.8386, 0.3234, 0.8655], ["O", 0.1493, 0.6221, 0.6646], ["O", 0.1682, 0.4082, 0.6868], ["B", 0.0344, 0.6263, 0.6485], ["B", 0.1473, 0.3714, 0.8278], ["O", 0.6875, 0.0881, 0.6912], ["Tb", 0.2553, 0.4603, 0.507], ["Tb", 0.0098, 0.4487, 0.5707], ["O", 0.5533, 0.118, 0.6373], ["Tb", 0.0902, 0.649, 0.8409], ["B", 0.5492, 0.2826, 0.9061], ["Tb", 0.0077, 0.9156, 0.6246], ["O", 0.0599, 0.6929, 0.9579], ["O", 0.4815, 0.7656, 0.5847], ["O", 0.4509, 0.4517, 0.4938], ["Tb", 0.8443, 0.0397, 0.728], ["Tb", 0.2211, 0.9197, 0.8771], ["O", 0.2529, 0.2459, 0.6542], ["O", 0.889, 0.9548, 0.896], ["O", 0.0679, 0.8678, 0.5561], ["O", 0.8802, 0.571, 0.8713], ["O", 0.6731, 0.2815, 0.6603], ["B", 0.5898, 0.7223, 0.594], ["O", 0.4037, 0.5759, 0.8691], ["Tb", 0.4892, 0.427, 0.827], ["Tb", 0.8555, 0.3638, 0.6628], ["O", 0.3138, 0.0184, 0.6896], ["O", 0.2584, 0.7785, 0.559], ["Tb", 0.969, 0.4165, 0.9044], ["B", 0.5524, 0.1404, 0.5905], ["B", 0.1889, 0.8749, 0.5576], ["B", 0.429, 0.1653, 0.7727], ["B", 0.2946, 0.5703, 0.7662], ["O", 0.3352, 0.8475, 0.4783], ["O", 0.4525, 0.3383, 0.8909], ["O", 0.8973, 0.227, 0.7138], ["B", 0.9367, 0.8956, 0.8625], ["O", 0.2573, 0.3944, 0.84], ["O", 0.7845, 0.7597, 0.5004], ["O", 0.4727, 0.7615, 0.8423], ["O", 0.0229, 0.1025, 0.7786], ["O", 0.6267, 0.6075, 0.582], ["O", 0.6584, 0.0765, 0.5743], ["O", 0.1063, 0.1123, 0.4686], ["B", 0.002, 0.2049, 0.6078], ["O", 0.8015, 0.4265, 0.5919], ["O", 0.2238, 0.6189, 0.7941], ["O", 0.4157, 0.9386, 0.898], ["O", 0.9842, 0.2842, 0.9584], ["O", 0.9776, 0.7276, 0.6392], ["O", 0.674, 0.7858, 0.6158], ["O", 0.3368, 0.3684, 0.5644], ["O", 0.7879, 0.1348, 0.8921], ["B", 0.0254, 0.6476, 0.7501], ["B", 0.7631, 0.9155, 0.8143], ["O", 0.0412, 0.8369, 0.8663], ["B", 0.3873, 0.9099, 0.938], ["O", 0.6565, 0.4908, 0.7979], ["O", 0.0785, 0.1004, 0.6076], ["O", 0.2827, 0.2745, 0.493], ["B", 0.1349, 0.6136, 0.9429], ["O", 0.8808, 0.9002, 0.8237], ["O", 0.386, 0.5114, 0.6173], ["Tb", 0.6248, 0.5334, 0.7304], ["Tb", 0.9792, 0.7493, 0.5103], ["Tb", 0.4136, 0.898, 0.5353], ["O", 0.0497, 0.4393, 0.8376], ["O", 0.2371, 0.5729, 0.9613], ["O", 0.2703, 0.7414, 0.8654], ["Tb", 0.8085, 0.6295, 0.6188], ["O", 0.4033, 0.5157, 0.7721], ["O", 0.5618, 0.7214, 0.7297], ["O", 0.8266, 0.1386, 0.5074], ["O", 0.1323, 0.6533, 0.4723], ["O", 0.3945, 0.7377, 0.6794], ["O", 0.902, 0.612, 0.5528], ["O", 0.732, 0.9395, 0.7732], ["O", 0.2066, 0.523, 0.5772], ["O", 0.6729, 0.9033, 0.8425], ["Tb", 0.4628, 0.2666, 0.5208], ["Tb", 0.7232, 0.9723, 0.6304], ["O", 0.5692, 0.9401, 0.4991], ["O", 0.7115, 0.9775, 0.9357], ["O", 0.2363, 0.9875, 0.5552], ["B", 0.3813, 0.6904, 0.8574], ["B", 0.7975, 0.5977, 0.9025], ["Tb", 0.3083, 0.6961, 0.619], ["Tb", 0.5731, 0.4316, 0.6288], ["Tb", 0.8471, 0.4733, 0.8099], ["B", 0.0966, 0.2392, 0.9473], ["O", 0.1856, 0.0102, 0.746], ["O", 0.3854, 0.8194, 0.7469], ["O", 0.0697, 0.7542, 0.7388], ["O", 0.3646, 0.3838, 0.9761], ["Tb", 0.728, 0.547, 0.5239], ["O", 0.3281, 0.1676, 0.7434], ["Tb", 0.3534, 0.3682, 0.7225], ["Tb", 0.2803, 0.0727, 0.6225], ["Tb", 0.0359, 0.0748, 0.5318], ["O", 0.4626, 0.8362, 0.9593]]}, "structure_after_r2scan": {"lattice_angstrom": [[11.336, 0.0, 0.0], [0.0, 11.336, 0.0], [0.0, 0.0, 31.756]], "sites_fractional": [["Ga", 0.0013, 0.0042, 0.4383], ["Ga", 0.219, 0.2044, 0.4456], ["Ga", 0.0374, 0.5138, 0.4479], ["Ga", 0.2434, 0.7525, 0.4441], ["Ga", 0.5239, 0.0082, 0.4486], ["Ga", 0.7312, 0.225, 0.4647], ["Ga", 0.5132, 0.5054, 0.4411], ["Ga", 0.7226, 0.7252, 0.4445], ["As", 0.1318, 0.3689, 0.4022], ["As", 0.3729, 0.1101, 0.4035], ["As", 0.1211, 0.8714, 0.3977], ["As", 0.3721, 0.6243, 0.4015], ["As", 0.6312, 0.3614, 0.4039], ["As", 0.8622, 0.133, 0.4045], ["As", 0.6286, 0.8746, 0.4005], ["As", 0.8787, 0.6161, 0.4055], ["Ga", 0.9943, 0.2497, 0.3581], ["Ga", 0.2495, 0.9966, 0.3559], ["Ga", 0.9952, 0.7446, 0.3568], ["Ga", 0.2516, 0.4982, 0.3565], ["Ga", 0.4977, 0.2478, 0.3592], ["Ga", 0.7528, 0.0025, 0.3567], ["Ga", 0.4977, 0.7496, 0.357], ["Ga", 0.7461, 0.4916, 0.3586], ["As", 0.125, 0.125, 0.3124], ["As", 0.375, 0.375, 0.3124], ["As", 0.125, 0.625, 0.3124], ["As", 0.375, 0.875, 0.3124], ["As", 0.625, 0.125, 0.3124], ["As", 0.875, 0.375, 0.3124], ["As", 0.625, 0.625, 0.3124], ["As", 0.875, 0.875, 0.3124], ["Ga", 0.0, 0.0, 0.2677], ["Ga", 0.25, 0.25, 0.2677], ["Ga", 0.0, 0.5, 0.2677], ["Ga", 0.25, 0.75, 0.2677], ["Ga", 0.5, 0.0, 0.2677], ["Ga", 0.75, 0.25, 0.2677], ["Ga", 0.5, 0.5, 0.2677], ["Ga", 0.75, 0.75, 0.2677], ["As", 0.125, 0.375, 0.2231], ["As", 0.375, 0.125, 0.2231], ["As", 0.125, 0.875, 0.2231], ["As", 0.375, 0.625, 0.2231], ["As", 0.625, 0.375, 0.2231], ["As", 0.875, 0.125, 0.2231], ["As", 0.625, 0.875, 0.2231], ["As", 0.875, 0.625, 0.2231], ["Ga", 0.0, 0.25, 0.1785], ["Ga", 0.25, 0.0, 0.1785], ["Ga", 0.0, 0.75, 0.1785], ["Ga", 0.25, 0.5, 0.1785], ["Ga", 0.5, 0.25, 0.1785], ["Ga", 0.75, 0.0, 0.1785], ["Ga", 0.5, 0.75, 0.1785], ["Ga", 0.75, 0.5, 0.1785], ["As", 0.125, 0.125, 0.1339], ["As", 0.375, 0.375, 0.1339], ["As", 0.125, 0.625, 0.1339], ["As", 0.375, 0.875, 0.1339], ["As", 0.625, 0.125, 0.1339], ["As", 0.875, 0.375, 0.1339], ["As", 0.625, 0.625, 0.1339], ["As", 0.875, 0.875, 0.1339], ["Ga", 0.9956, 0.0006, 0.0895], ["Ga", 0.2542, 0.2474, 0.0897], ["Ga", 0.994, 0.5046, 0.0896], ["Ga", 0.2468, 0.7559, 0.0901], ["Ga", 0.4979, 0.0052, 0.0879], ["Ga", 0.7431, 0.2569, 0.0865], ["Ga", 0.5069, 0.4979, 0.0889], ["Ga", 0.7521, 0.7495, 0.0888], ["As", 0.1252, 0.3782, 0.0489], ["As", 0.3809, 0.1342, 0.04], ["As", 0.1269, 0.884, 0.0447], ["As", 0.3783, 0.6304, 0.0493], ["As", 0.6312, 0.3919, 0.0369], ["As", 0.8529, 0.1098, 0.044], ["As", 0.627, 0.8786, 0.0454], ["As", 0.8746, 0.6279, 0.0418], ["Ga", 0.0018, 0.2304, 0.0166], ["Ga", 0.2302, 0.0275, 0.0002], ["Ga", 0.993, 0.7687, 0.0013], ["Ga", 0.2761, 0.4854, 0.0092], ["Ga", 0.4844, 0.2845, 0.9945], ["Ga", 0.7639, 0.9541, 0.9922], ["Ga", 0.5092, 0.7435, 0.0048], ["Ga", 0.7274, 0.5574, 0.9886], ["O", 0.1908, 0.8599, 0.637], ["O", 0.1714, 0.0068, 0.8219], ["B", 0.7489, 0.2327, 0.8794], ["O", 0.1236, 0.2624, 0.7995], ["O", 0.9473, 0.611, 0.7857], ["O", 0.4308, 0.0821, 0.5726], ["O", 0.9159, 0.2771, 0.7848], ["O", 0.8487, 0.9374, 0.578], ["B", 0.8641, 0.2929, 0.7447], ["O", 0.1079, 0.5483, 0.9063], ["O", 0.4923, 0.4079, 0.6925], ["O", 0.4486, 0.2626, 0.7795], ["O", 0.0362, 0.5303, 0.7252], ["O", 0.9834, 0.2382, 0.5629], ["O", 0.813, 0.5252, 0.9383], ["Tb", 0.7669, 0.2297, 0.5643], ["O", 0.1246, 0.1483, 0.9792], ["B", 0.1401, 0.5193, 0.7008], ["O", 0.0454, 0.2958, 0.6328], ["O", 0.4548, 0.0452, 0.7857], ["Tb", 0.519, 0.8657, 0.7897], ["O", 0.6289, 0.603, 0.4641], ["O", 0.7049, 0.3464, 0.5064], ["O", 0.7046, 0.5101, 0.6657], ["O", 0.9642, 0.5121, 0.6384], ["O", 0.8031, 0.3933, 0.7378], ["Tb", 0.2107, 0.8102, 0.7072], ["B", 0.3064, 0.4523, 0.5885], ["B", 0.4401, 0.74, 0.717], ["B", 0.1261, 0.03, 0.7852], ["O", 0.611, 0.6585, 0.9726], ["Tb", 0.2894, 0.4282, 0.9099], ["O", 0.9429, 0.925, 0.4861], ["O", 0.7196, 0.6777, 0.8949], ["O", 0.1452, 0.2844, 0.9171], ["O", 0.8654, 0.9317, 0.6724], ["Tb", 0.589, 0.8103, 0.9011], ["O", 0.2509, 0.5415, 0.7227], ["O", 0.8744, 0.1766, 0.6231], ["B", 0.6255, 0.1527, 0.6649], ["O", 0.8936, 0.8751, 0.9802], ["Tb", 0.7476, 0.9506, 0.5182], ["B", 0.1492, 0.3066, 0.6561], ["O", 0.6288, 0.2508, 0.8757], ["O", 0.2692, 0.9497, 0.9505], ["O", 0.5611, 0.2317, 0.9472], ["B", 0.7907, 0.0141, 0.9068], ["O", 0.0474, 0.448, 0.5018], ["B", 0.0202, 0.2123, 0.7886], ["O", 0.5633, 0.2538, 0.5801], ["O", 0.5815, 0.1528, 0.4713], ["B", 0.2692, 0.05, 0.725], ["O", 0.8226, 0.3208, 0.867], ["O", 0.1382, 0.6098, 0.6645], ["O", 0.157, 0.3951, 0.6862], ["B", 0.0238, 0.614, 0.648], ["B", 0.1436, 0.3592, 0.8274], ["O", 0.6748, 0.0722, 0.6917], ["Tb", 0.2521, 0.4546, 0.5062], ["Tb", 1.0, 0.4367, 0.5697], ["O", 0.5452, 0.101, 0.6363], ["Tb", 0.0791, 0.6356, 0.8412], ["B", 0.5428, 0.267, 0.9071], ["Tb", 0.9977, 0.9046, 0.6235], ["O", 0.065, 0.7013, 0.9555], ["O", 0.4702, 0.7531, 0.584], ["O", 0.4478, 0.4531, 0.4911], ["Tb", 0.8307, 0.0216, 0.7283], ["Tb", 0.2096, 0.9089, 0.8785], ["O", 0.2435, 0.2346, 0.653], ["O", 0.8805, 0.9413, 0.8939], ["O", 0.0576, 0.8529, 0.5554], ["O", 0.8814, 0.5641, 0.87], ["O", 0.6637, 0.2644, 0.6595], ["B", 0.5785, 0.7095, 0.5929], ["O", 0.3928, 0.5632, 0.8698], ["Tb", 0.4748, 0.4096, 0.8272], ["Tb", 0.8449, 0.349, 0.6629], ["O", 0.3004, 0.0018, 0.6888], ["O", 0.249, 0.7653, 0.556], ["Tb", 0.9632, 0.4068, 0.9055], ["B", 0.5416, 0.125, 0.5891], ["B", 0.1786, 0.8613, 0.5562], ["B", 0.4149, 0.1489, 0.7726], ["B", 0.284, 0.5552, 0.7657], ["O", 0.3288, 0.8492, 0.476], ["O", 0.4471, 0.3261, 0.8923], ["O", 0.8835, 0.2107, 0.7149], ["B", 0.9262, 0.8838, 0.86], ["O", 0.2535, 0.3791, 0.8405], ["O", 0.7782, 0.7511, 0.4991], ["O", 0.4658, 0.7474, 0.8443], ["O", 0.018, 0.0939, 0.7786], ["O", 0.614, 0.594, 0.581], ["O", 0.6476, 0.0616, 0.5722], ["O", 0.1031, 0.1071, 0.4686], ["B", 0.9931, 0.1923, 0.6075], ["O", 0.7926, 0.4125, 0.5917], ["O", 0.214, 0.6035, 0.7937], ["O", 0.4061, 0.9279, 0.8967], ["O", 0.9791, 0.2809, 0.9608], ["O", 0.9676, 0.7149, 0.6378], ["O", 0.6641, 0.7728, 0.614], ["O", 0.3446, 0.3673, 0.5621], ["O", 0.7965, 0.1286, 0.8932], ["B", 0.0131, 0.6318, 0.7497], ["B", 0.7488, 0.9037, 0.8141], ["O", 0.0305, 0.8246, 0.8629], ["B", 0.381, 0.9103, 0.9378], ["O", 0.6435, 0.4747, 0.7985], ["O", 0.0712, 0.0895, 0.607], ["O", 0.2847, 0.2693, 0.4922], ["B", 0.1328, 0.6121, 0.9428], ["O", 0.8681, 0.8902, 0.8215], ["O", 0.3741, 0.5001, 0.6195], ["Tb", 0.6107, 0.5155, 0.7305], ["Tb", 0.973, 0.7352, 0.5086], ["Tb", 0.4056, 0.8916, 0.5349], ["O", 0.0452, 0.423, 0.8391], ["O", 0.234, 0.5704, 0.9617], ["O", 0.2612, 0.7302, 0.8651], ["Tb", 0.797, 0.6151, 0.618], ["O", 0.3924, 0.4993, 0.771], ["O", 0.5503, 0.7045, 0.7296], ["O", 0.8216, 0.1299, 0.5059], ["O", 0.1306, 0.6463, 0.4703], ["O", 0.3854, 0.724, 0.6787], ["O", 0.8883, 0.5984, 0.5512], ["O", 0.7136, 0.9226, 0.773], ["O", 0.1985, 0.5069, 0.577], ["O", 0.6625, 0.8958, 0.8437], ["Tb", 0.4714, 0.2698, 0.5164], ["Tb", 0.7122, 0.9591, 0.6289], ["O", 0.562, 0.9256, 0.4973], ["O", 0.7078, 0.9726, 0.9353], ["O", 0.2237, 0.9748, 0.5542], ["B", 0.3724, 0.6783, 0.8585], ["B", 0.8001, 0.5958, 0.9012], ["Tb", 0.2973, 0.6857, 0.6177], ["Tb", 0.5602, 0.4144, 0.628], ["Tb", 0.8342, 0.4596, 0.8106], ["B", 0.0906, 0.2343, 0.9496], ["O", 0.176, 0.9931, 0.7464], ["O", 0.3733, 0.8018, 0.7467], ["O", 0.0541, 0.7395, 0.7382], ["O", 0.3621, 0.3808, 0.977], ["Tb", 0.7135, 0.5368, 0.5221], ["O", 0.3174, 0.1509, 0.742], ["Tb", 0.3393, 0.3513, 0.7222], ["Tb", 0.2725, 0.0591, 0.6215], ["Tb", 0.029, 0.0625, 0.5311], ["O", 0.4581, 0.8432, 0.9609]]}, "definitions": "The barrier for holes is the channel's valence edge less the insulator's, and that for electrons is the insulator's conduction edge less the channel's. By our own rule, the glass's valence edge passes over one filled level for every 20 anions, which in oxides usually puts it 0.2 to 0.7 eV under the highest, and with nitrogen can put it further. Its conduction edge passes over up to as many empty levels that are spread over fewer than ten atoms.", "run_times": ["r²SCAN and HSE06 on the channel's crystal in our DFT code (8 atoms): 46 s on 16 vCPUs (Intel Xeon).", "melt, quench and vibrations of the glass with PET-MAD, 6 runs (110 atoms): 1,417 to 1,731 s each on 4 vCPUs (Intel Xeon).", "r²SCAN relaxation of the glass in our DFT code, 6 runs (110 atoms): 133 to 554 s each on 16 vCPUs (AMD EPYC, Intel Xeon).", "levels of the glass in our DFT code, once with HSE06 and twice with dielectric-dependent PBE0, 6 runs (110 atoms): 217 to 412 s each on 16 vCPUs (AMD EPYC).", "melt and quench of the insulator on the channel with PET-MAD, 10 runs (240 atoms): 623 to 1,440 s each on 16 vCPUs (AMD EPYC, Intel Xeon).", "r²SCAN relaxation of the stack in our DFT code, 10 runs (240 atoms): 239 to 449 s each on 16 vCPUs (AMD EPYC)."]}